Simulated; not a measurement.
{"formula": "Pd3Ga7", "space_group": "Im-3m", "property": "pair of antisites", "of": {"defect": "Ga and Pd on each other's sites", "charge": 0}, "method": {"name": "r²SCAN supercell, relaxed in a fixed cell", "program": "dft", "known_error": "It wasn't checked against measurement; in our tests larger cells changed it by up to 0.52 eV, and may change it by more where the two atoms aren't neighbours or leave their sites."}, "notes": ["Two nearby atoms of unlike elements, from among Ga and Pd, were exchanged in a supercell of 80 atoms that repeats every 12.4 Å, and all atoms were relaxed in the fixed cell.", "An element's sites are numbered in the order in which the structure lists them."], "structure": {"cell": {"a": 8.78}, "sites": [["Pd", "12e", 0.3437, 0, 0], ["Ga", "12d", 0.25, 0, 0.5], ["Ga", "16f", 0.1638, 0.1638, 0.1638]], "relaxed_in": "r²SCAN", "starting_structure": "a calculated one from the Materials Project"}, "values": {"energy_to_exchange_two_nearby_atoms_eV": 1.37}, "ground_state": {"method": "r²SCAN", "program": "dft", "energy_above_hull_meV_per_atom": 0, "magnetic_order": "none"}, "notes_on_the_results": {"notes": ["The cheapest pair is Ga1–Pd (2.59 Å), whose exchange takes 1.37 eV.", "The mean distance to the atoms that were nearest to each site goes from 2.59 to 2.90 Å with Pd on Ga1's site (1 Ga and 3 Pd, which end at 2.49 to 3.30 Å) and from 2.60 to 2.68 Å with Ga on Pd's site (2 Pd and 7 Ga, which end at 2.49 to 2.85 Å). Those atoms are each site's nearest before the swap, and needn't be so afterwards. The distances that shorten by 0.4 Å or more, to under 3.6 Å, are 2 Ga–Pd from 3.37 to 2.52 Å, 1 Ga–Pd from 3.10 to 2.56 Å and 1 Pd–Pd from 4.47 to 3.24 Å. One Pd atom moves by 1.2 Å.", "The final run's finer k-points raised the swap's energy by 0.48 eV, which is included. A learned potential (PET-OMat) gave DFT its first guesses. It also pushed the atoms around this pair to look for other minima, and the lowest that it reached in that way led DFT to a higher form. Also relaxed: Ga1–Pd (2.59 Å) from a pushed guess, 0.09 eV higher; Ga2–Pd (2.58 Å), 0.29 eV higher. Part of that comparison is only on the relaxation's coarser k-points."]}, "run_times": {"this_property": ["The learned potential PET-OMat, relaxations of a supercell with an antisite pair (80 atoms, 2 defect positions): 40 s on 16 vCPUs (Intel Xeon).", "r²SCAN relaxation in a fixed cell, 4 runs (80 atoms, 16 k-points): from 69 s (4 steps) to 2.7 min (5 steps) on 16 vCPUs (AMD EPYC), summing to 6.7 min.", "r²SCAN single point, 9 runs: from 11 s (20 atoms, 500 k-points) to 10 min (80 atoms, 5×5×5 k-mesh) on 16 vCPUs (AMD EPYC), summing to 29 min.", "r²SCAN single point (20 atoms, 4×4×4 k-mesh): 7 s on 4 vCPUs (AMD EPYC).", "Together these used 9.8 vCPU-hours.", "Its runs, timed or not, include those on the perfect crystal."]}}